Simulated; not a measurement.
{"formula": "CaB12H12", "space_group": "C2/c", "property": "Seebeck coefficient against doping and temperature", "of": {"carriers": "holes"}, "method": {"name": "Boltzmann equation at a constant relaxation time, on r²SCAN's bands with spin–orbit coupling", "program": "The DFT code and BoltzTraP2 26.3.1", "known_error": "In our only tests with gaps over 1 eV in r²SCAN, on three oxides and TiCoSb, whose gaps reach 2.2 eV, it fell short of all 14 measured coefficients, typically by a third. Our checks add no k-points between the lines that a note describes, so a value can occasionally be off by several times what they show, above all where many bands cross near an edge, as in a supercell."}, "notes": ["Each mass is that of one parabolic band with as many holes and the same conductivity or Seebeck coefficient.", "The values without an axis are for grains of all orientations side by side. In so low a symmetry the axes are the conductivity's principal ones, which are found anew at each doping and temperature.", "While one sign of carrier conducts, the coefficient depends on how the relaxation time changes with energy, and not on its length. The second set of values has scattering in proportion to the density of states, which in doped crystals missed measurements by more, nearly always falling short, and sometimes had the wrong sign.", "Doping only moves the Fermi level in the static crystal's bands, which is crude at 10²¹ per cm³. Phonon drag and polarons are left out, and whether the crystal can be so doped or so heated isn't calculated.", "The remaining notes are on the crystal's structure and ground state.", "The gap in r²SCAN is typically 20 to 30% too narrow, by our tests."], "caution": "Some of these results are doubtful; see the notes after them.", "structure": {"cell": {"a": 6.923, "b": 12.484, "c": 10.692, "beta": 90.61}, "sites": [["Ca", "4e", 0, 0.1703, 0.25], ["B", "8f", 0.0371, 0.163, 0.9066], ["B", "8f", 0.083, 0.0486, 0.8133], ["B", "8f", 0.0837, 0.2783, 0.8137], ["B", "8f", 0.1558, 0.2337, 0.6639], ["B", "8f", 0.1586, 0.0917, 0.6622], ["B", "8f", 0.2306, 0.163, 0.7995], ["H", "8f", 0.0679, 0.1628, 0.0167], ["H", "8f", 0.1055, 0.3378, 0.1625], ["H", "8f", 0.1448, 0.3599, 0.8573], ["H", "8f", 0.1481, 0.0309, 0.3612], ["H", "8f", 0.2297, 0.4575, 0.3987], ["H", "8f", 0.2347, 0.2155, 0.3988]], "relaxed_in": "r²SCAN", "starting_structure": "a calculated one from the Materials Project"}, "values": {"net_doping_per_cm3": [1e+18, 1e+19, 1e+20, 1e+21], "seebeck_coefficient_microvolt_per_K": {"300 K": [738, 540, 343, 155], "600 K": [825, 627, 429, 234], "900 K": [872, 673, 475, 279]}, "seebeck_coefficient_with_scattering_by_density_of_states_microvolt_per_K": {"300 K": [667, 469, 273, 96], "600 K": [769, 571, 373, 181], "900 K": [828, 630, 432, 237]}, "seebeck_coefficient_by_axis_microvolt_per_K": {"best conducting": {"300 K": [737, 539, 341, 144], "600 K": [808, 610, 412, null], "900 K": [null, null, null, null]}, "second": {"300 K": [740, 542, 345, 163], "600 K": [834, 635, 437, 243], "900 K": [876, 678, 479, 282]}, "third": {"300 K": [736, 538, 343, 170], "600 K": [847, 649, 451, 258], "900 K": [893, 695, 497, 300]}}, "conductivity_over_relaxation_time_1e18_per_ohm_m_s": {"300 K": [0.0049, 0.049, 0.48, 4.0], "600 K": [0.0027, 0.027, 0.26, 2.4], "900 K": [0.0018, 0.018, 0.18, 1.7]}, "conductivity_over_relaxation_time_by_axis_1e18_per_ohm_m_s": {"best conducting": {"300 K": [0.0073, 0.072, 0.71, 6.0], "600 K": [0.0036, 0.036, 0.36, null], "900 K": [null, null, null, null]}, "second": {"300 K": [0.0043, 0.043, 0.42, 3.5], "600 K": [0.0025, 0.025, 0.25, 2.3], "900 K": [0.0018, 0.018, 0.18, 1.7]}, "third": {"300 K": [0.0031, 0.031, 0.3, 2.5], "600 K": [0.0019, 0.019, 0.19, 1.8], "900 K": [0.0014, 0.014, 0.14, 1.4]}}, "fermi_level_below_the_valence_band_top_eV": {"300 K": [-0.16, -0.1, -0.04, 0.03], "600 K": [-0.4, -0.28, -0.16, -0.03], "900 K": [-0.65, -0.47, -0.29, -0.11]}, "conductivity_mass_in_electron_masses": {"300 K": [5.7, 5.8, 5.9, 7.1], "600 K": [11, 11, 11, 12], "900 K": [15, 15, 15, 16]}, "seebeck_mass_in_electron_masses": {"300 K": [6.6, 6.6, 6.6, 6.4], "600 K": [6.5, 6.5, 6.5, 6.4], "900 K": [6.2, 6.2, 6.2, 6.2]}, "highest_power_factor_over_relaxation_time_1e10_W_per_m_K2_s": {"300 K": 9.8, "600 K": 13, "900 K": 13}, "doping_at_that_power_factor_per_cm3": {"300 K": 7e+20, "600 K": 1e+21, "900 K": 1e+21}, "seebeck_coefficient_at_that_power_factor_microvolt_per_K": {"300 K": 182, "600 K": 234, "900 K": 279}, "gap_of_these_bands_eV": 5.53}, "ground_state": {"method": "r²SCAN", "program": "dft", "energy_above_hull_meV_per_atom": 0, "magnetic_order": "none"}, "notes_on_the_results": {"notes": ["The holes are so heavy that they may hop rather than move in bands, which the calculation assumes.", "The bands have a gap of 5.53 eV, against a gap of 5.53 eV without spin–orbit coupling.", "Within 0.3 eV of their top, the valence bands have maxima at a point near k = (0.18, 0.02, −0.08) (2 valleys), at the zone-boundary point k = (0, 1, 0) (one valley, 0.01 eV lower), at Γ (one valley, 0.07 eV lower), at a point near k = (0.23, 1, 0.11) (2 valleys, 0.08 eV lower) and further off at other points. Here k is in the reciprocal axes of the conventional cell. Valleys with a barrier of under 15 meV between them count as one. Where two bands cross, the interpolation can make the crossing look like a valley.", "The sums count the calculated bands' states within 1.2 eV of the band edges, with BoltzTraP2's limit on the Fermi function's argument (fd._FD_XMAX) set to 60. For the second set, our script finds the mean squared velocity at each energy in bins of 0.005 meV, on up to eight randomly shifted k-meshes.", "BoltzTraP2 interpolated the bands from 371 k-points that symmetry leaves distinct, and misses further points near the edges by about 2 meV. The crystal's lattice planes lie up to 10.7 Å apart, so each k-point near a band edge was put on a line of 12 across the zone, at right angles to those planes. As a check, the sums were repeated with lines of half as many, and with a Fourier series that is smoother from one line to the next, each time with other random shifts. That changes the given tables of Seebeck coefficients and conductivities by 5% or less, with a coefficient's size taken as at least 86 μV/K and at most 500. Any that it changes by over 5%, or doesn't give, is null, as is an axis's coefficient wherever its conductivity is. So is any mass or power factor that rests on one, or itself changes by over 10%, or whose best doping isn't settled.", "The highest power factor is sought among the dopings of 10¹⁷ to 10²¹ per cm³ that give the coefficient the carriers' own sign, and leave the Fermi level within 0.5 eV of the gap. At 600 and 900 K it is still rising at one of those limits."]}, "run_times": {"this_property": ["r²SCAN+SOC single point with band energies, 3 runs (50 atoms, 24 k-points): from 26 s (bands at 28 k-points) to 76 s (bands at 96 k-points) on 16 vCPUs (AMD EPYC), summing to 2.2 min.", "r²SCAN+SOC single point with band energies, 2 runs (50 atoms, 24 k-points): 4.1 min (bands at 129 k-points) and 6.7 min (bands at 130 k-points) on 16 vCPUs (Intel Xeon).", "BoltzTraP2, band interpolation and Boltzmann transport, 3 runs (50 atoms, 27 bands): from 16 s (371 irreducible k-points) to 29 s (254 irreducible k-points) on 4 vCPUs (AMD EPYC), summing to 62 s.", "BoltzTraP2, band interpolation and search for valleys (50 atoms, 27 bands, 118 irreducible k-points): 3 s on 4 vCPUs (AMD EPYC).", "Together these used 3.5 vCPU-hours."]}}